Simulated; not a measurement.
{"film": "amorphous In–Ga–Zn oxide (In:Ga:Zn = 1:1:4)", "defect": "two H in an oxygen vacancy", "method": "Plane-wave PAW DFT in VASP 6.6.1, with the potentials In_d, Ga_d_GW, Zn, O and H, at 450 eV, in a periodic amorphous cell of about 72 metal atoms, made self-consistent at the one k-point (¼, ¼, ¼). Each run begins with a rough one in PBEsol, which in a charged cell gives a BRMIX warning, as it starts from neutral atoms. Every run is a single point at a structure that r²SCAN relaxed in our DFT code, in a cell that a learned potential had quenched. A defect's structure is a minimum from a search about one site. It needn't be the lowest there, nor its charge the stable one. The cell has one defect for about 100 O, and a uniform background cancels any charge. Its O are matched to the perfect film's by the least movement, which also names any vacant site, and a distance from the defect is from the nearest of that site and its H. r²SCAN and LAK are meta-GGAs, and HSE06 is a screened hybrid. A hyperfine coupling, as ESR or ENDOR sees it, is between the cell's one unpaired electron and a nucleus, with the atoms at rest, scalar relativity and no spin–orbit coupling. It has an isotropic (Fermi contact) part and a dipolar one, and its principal values include both. The core's polarisation is included for O, and left out for the metals. The nuclear g-factors are 5.586 for ¹H, −0.758 for ¹⁷O, 1.231 for ¹¹⁵In, 1.344 for ⁶⁹Ga and 0.350 for ⁶⁷Zn, from PySCF's table. An atom's spin is that within its own sphere, so the atoms' spins add up to less than one, and H's small sphere holds only about 37% of a neutral H atom's. The spread is the share of the atoms over which the spin lies, by the participation ratio of their spins' sizes. The pattern's standard deviation is that in field of all the ESR lines together, resolved splittings included, from the couplings of all the cell's In, Ga and H, taken as those isotopes, over all directions, at a g of 2 and in a much greater field. It isn't one line's width, and where one nucleus gives most of it, ESR may see separate lines. In, Ga and Zn count as bonded to O within 2.65, 2.35 and 2.5 Å, and to H within 2.45, 2.2 and 2.25, and H to O within 1.3.", "film's_making": "The film is modelled by 6 cubic, periodic and stoichiometric cells of 156 atoms, with no surface and no hydrogen of their own. A learned potential cooled each from a melt, at 10 K/ps from 1,900 to 700 K, at no pressure. 2 more of this film's cells were dropped for beginning to crystallise. r²SCAN relaxed the cells to zero pressure, though a cube keeps a shear stress of about 1 GPa, and aged them: it put a vacancy (neutral, and +2) or a proton at each O, or a hydride beside each metal atom, relaxed, undid that and relaxed again, and kept any form that was over 0.04 eV lower with no O–O or metal–metal bond. A wider search can still find lower ones. A sputtered or ALD film isn't made so, and its structure may differ.", "known_errors": "Such a form is almost never the stable one, and many sites have none. Of about 2,100, 99% lay over the mean of the two neighbouring charges in HSE06, and a neutral H atom by 1.7 to 3.2 eV. In eight small radicals in r²SCAN, each element's largest principal values were on average within 3% of those of PySCF with all electrons. In another, whose spin lies in a p orbital of O, r²SCAN's isotropic part there was 50% too large, and HSE06's 4%. At a Zn with spin in its d shell, the core's term that is left out can exceed the isotropic coupling. In six defects' cells in r²SCAN, four k-points moved the largest isotropic coupling by at most 3%, though in three the gap closed, so a larger cell, which wasn't tried, might not hold the electron so. LAK's and HSE06's values are at r²SCAN's structure, and would differ at their own. No second code has repeated a film.", "lab_check": "Against the largest principal values at ten nuclei, of interstitial Zn in ZnSe, H in CaF₂, muonium in MgO and the radicals ZnH, GaO and InO, HSE06's median miss was 5%, with eight within 30%, which passes our bars of 15% and three quarters. r²SCAN's was 5%, and LAK's 6%. But the only Ga and In among them, in GaO and InO, were 46 and 68% too small in HSE06, 30 and 44% in r²SCAN, and 10 and 12% in LAK. We found no measured coupling of a vacancy, or in a film.", "series": "Hyperfine couplings: pairs of H in oxygen vacancies in amorphous In–Ga–Zn oxide (In:Ga:Zn = 1:1:4)", "cell": {"name": "cell 4, site 130", "atoms_with_no_defect": "In12 Ga12 Zn48 O84", "side_Å": 12.52, "film's_density_g/cm³": 5.7}, "charge": "+1", "hydrogen_is": "two H on metals", "metals_about_the_vacant_site_in_the_perfect_film": "InZn3", "about_this_form": ["The perfect film here is a lower form of the cell, to which the search for this defect led."], "electrons": "one fewer than O²⁻, OH⁻, H⁻ and H₂ need, as with a neutral H atom or a hole on O", "spin's_spread": {"r²SCAN": 0.061, "LAK": 0.06, "HSE06": 0.051}, "atom_with_the_most_spin_in_its_sphere": {"r²SCAN": "O 107", "LAK": "O 107", "HSE06": "H 156"}, "nuclei,_which_are_any_H_and_the_atoms_with_the_most_spin_or_contact_density": [{"nucleus": "¹H of atom 156", "neighbours_(and_how_many_O_each_metal_has)": "Zn at 1.68 Å (3 O), Zn at 1.70 Å (3 O); nearest O at 2.22 and 2.37 Å; H at 2.27 Å", "spin_in_s,_p_and_d": {"r²SCAN": "0.140 0.000 0.000", "LAK": "0.140 0.000 0.000", "HSE06": "0.168 0.000 0.000"}, "isotropic_coupling_MHz": {"HSE06": 645}, "principal_values_MHz": {"HSE06": [643, 646, 647]}}, {"nucleus": "¹H of atom 155", "neighbours_(and_how_many_O_each_metal_has)": "Zn at 1.80 Å (3 O), Zn at 1.83 Å (3 O), Zn at 1.99 Å (3 O); nearest O at 2.68 and 2.71 Å; H at 2.27 Å", "spin_in_s,_p_and_d": {"r²SCAN": "0.070 0.001 0.000", "LAK": "0.068 0.001 0.000", "HSE06": "0.078 0.000 0.000"}, "isotropic_coupling_MHz": {"HSE06": 299}, "principal_values_MHz": {"HSE06": [297, 297, 304]}}, {"nucleus": "¹⁷O of atom 107", "neighbours_(and_how_many_O_each_metal_has)": "Zn at 1.93 Å (3 O), Zn at 1.94 Å (4 O), Zn at 1.98 Å (4 O), Zn at 2.00 Å (5 O); H at 2.22 Å", "from_the_defect_Å": 2.22, "in_the_perfect_film": "Zn at 1.90 Å (4 O), Zn at 1.92 Å (4 O), Zn at 1.95 Å (4 O), Zn at 2.03 Å (5 O)", "moved_from_there_Å": 0.07, "spin_in_s,_p_and_d": {"r²SCAN": "0.005 0.144 0.000", "LAK": "0.006 0.156 0.000", "HSE06": "0.006 0.152 0.000"}, "isotropic_coupling_MHz": {"HSE06": -37}, "principal_values_MHz": {"HSE06": [-7, -7, -95]}}, {"nucleus": "¹⁷O of atom 127", "neighbours_(and_how_many_O_each_metal_has)": "Zn at 2.02 Å (3 O), In at 2.05 Å (4 O), In at 2.07 Å (5 O)", "from_the_defect_Å": 2.37, "in_the_perfect_film": "Zn at 1.99 Å (4 O), In at 2.06 Å (4 O), In at 2.08 Å (5 O)", "moved_from_there_Å": 0.2, "spin_in_s,_p_and_d": {"r²SCAN": "0.006 0.086 0.000", "LAK": "0.006 0.091 0.000", "HSE06": "0.006 0.086 0.000"}, "isotropic_coupling_MHz": {"HSE06": -46.2}, "principal_values_MHz": {"HSE06": [-29.6, -29.9, -79.1]}}, {"nucleus": "⁶⁷Zn of atom 37", "neighbours": "O at 1.93, 2.01 and 2.02 Å; H at 1.68 and 1.99 Å; nearest metal Zn at 2.65 Å", "from_the_defect_Å": 1.68, "in_the_perfect_film": "O at 1.93, 1.98, 1.99 and 2.05 Å; nearest metal Zn at 2.94 Å", "moved_from_there_Å": 0.13, "spin_in_s,_p_and_d": {"r²SCAN": "0.000 0.010 0.046", "LAK": "0.000 0.010 0.047", "HSE06": "-0.001 0.013 0.043"}, "isotropic_coupling_MHz": {"HSE06": -4.7}, "principal_values_MHz": {"HSE06": [-5.6, 8.2, -16.7]}}, {"nucleus": "⁶⁷Zn of atom 42", "neighbours": "O at 1.93, 1.94 and 1.97 Å; H at 1.70 and 1.83 Å; nearest metal Zn at 2.65 Å", "from_the_defect_Å": 1.7, "in_the_perfect_film": "O at 1.90, 1.96, 1.96 and 1.99 Å; nearest metal Zn at 2.82 Å", "moved_from_there_Å": 0.24, "spin_in_s,_p_and_d": {"r²SCAN": "-0.011 -0.009 0.077", "LAK": "-0.012 -0.012 0.082", "HSE06": "-0.013 -0.010 0.074"}, "isotropic_coupling_MHz": {"HSE06": -57.5}, "principal_values_MHz": {"HSE06": [-43.5, -56.3, -72.7]}}, {"nucleus": "⁶⁷Zn of atom 70", "neighbours": "O at 1.93, 1.96 and 1.97 Å; H at 1.80 Å; nearest metal Zn at 2.88 Å", "from_the_defect_Å": 1.8, "in_the_perfect_film": "O at 1.95, 1.99, 2.01 and 2.02 Å; nearest metal Zn at 2.93 Å", "moved_from_there_Å": 0.08, "spin_in_s,_p_and_d": {"r²SCAN": "0.004 0.015 0.018", "LAK": "0.004 0.015 0.017", "HSE06": "0.004 0.017 0.015"}, "isotropic_coupling_MHz": {"HSE06": 15.8}, "principal_values_MHz": {"HSE06": [9.9, 12.4, 25.1]}}, {"nucleus": "⁶⁷Zn of atom 53", "neighbours": "O at 1.88, 1.98, 2.00 and 2.01 Å; nearest metal Ga at 2.92 Å", "from_the_defect_Å": 2.54, "in_the_perfect_film": "O at 1.89, 1.95, 1.99 and 2.04 Å; nearest metal Zn at 2.93 Å", "moved_from_there_Å": 0.08, "spin_in_s,_p_and_d": {"r²SCAN": "-0.001 -0.002 0.001", "LAK": "-0.002 -0.002 0.001", "HSE06": "-0.002 -0.002 0.000"}, "isotropic_coupling_MHz": {"HSE06": -6.6}, "principal_values_MHz": {"HSE06": [-6.3, -6.7, -6.9]}}, {"nucleus": "¹¹⁵In of atom 3", "neighbours": "O at 2.06, 2.06, 2.07, 2.08 and 2.58 Å; nearest metal Zn at 3.00 Å", "from_the_defect_Å": 3.68, "in_the_perfect_film": "O at 2.06, 2.08, 2.08, 2.08 and 2.52 Å; nearest metal Zn at 3.00 Å", "moved_from_there_Å": 0.09, "spin_in_s,_p_and_d": {"r²SCAN": "-0.001 0.000 0.001", "LAK": "-0.001 0.000 0.001", "HSE06": "-0.001 0.000 0.001"}, "isotropic_coupling_MHz": {"HSE06": -28.9}, "principal_values_MHz": {"HSE06": [-26.6, -29.8, -30.3]}}], "ESR_pattern's_standard_deviation_mT": {"whole": {"r²SCAN": 11.5, "LAK": 11.4, "HSE06": 13.1}, "without_the_nucleus_that_adds_most": {"r²SCAN": 5.9, "LAK": 5.9, "HSE06": 6.2}}, "run_times": ["r²SCAN single point with spin, and hyperfine couplings, in VASP (157 atoms): 1,366 s on 16 vCPUs (AMD EPYC).", "LAK single point with spin, and hyperfine couplings, in VASP (157 atoms): 2,106 s on 16 vCPUs (AMD EPYC).", "HSE06 single point with spin, and hyperfine couplings, in VASP (157 atoms): 3,346 s on 32 vCPUs (AMD EPYC)."]}